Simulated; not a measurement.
{"formula": "C10H12ClN3O", "space_group": "P-1", "property": "orbital make-up of the electronic states", "method": {"name": "r²SCAN+rVV10, with Löwdin's projections of the states", "program": "our DFT code", "known_error": "In our tests on 61 crystals, our DFT code and VASP agreed within 0.05 eV on a centre and 1 point on a share nine times in ten, but another choice of orbitals often changes a share by 10 to 60% of itself, and typically moves a centre by 0.1 eV, or by 0.3 for an early metal's d and 0.7 for a metal's p."}, "notes": ["Our DFT code projects the states on free atoms' orbitals, made orthogonal by Löwdin's method, and our own script averages over energy, so counts and shares are approximate.", "A shell's centre is the mean energy of the middle 80% of its filled states, over all its element's atoms, and its marks are the means around their 10% and 90% points. Its count includes its share of the bonds, so a formally empty shell has one too.", "What a shell has below the lowest energy that is counted, as in the 2s bands of N, O and F, is left out, so its count can be short.", "Energies are from the valence-band top, and states are counted down to −12 eV. A shell may have gaps between its marks, so its centre is a mean and needn't be a level. Weight in a distant band can pull a mark far out, and the centre too.", "The shares of the highest filled and the lowest empty state are means over any states that are degenerate with them. Those within 0.3 eV can differ, since a flatter band nearby can outweigh that state.", "The rest of the states lies in shells that aren't named, such as most elements' outer s, or in no orbital, as between the atoms.", "The remaining notes are on the crystal's structure and ground state.", "In a crystal of molecules, the gap in r²SCAN+rVV10 was typically 35 to 45% narrower than by G₀W₀ in our tests."], "structure": {"cell": {"a": 6.986, "b": 7.813, "c": 10.041, "alpha": 89.04, "beta": 71.56, "gamma": 73.22}, "sites": [["C", "2i", 0.0184, 0.0013, 0.2525], ["C", "2i", 0.0269, 0.1222, 0.6511], ["C", "2i", 0.0701, 0.7996, 0.7373], ["C", "2i", 0.0778, 0.6968, 0.3066], ["C", "2i", 0.166, 0.9434, 0.1181], ["C", "2i", 0.177, 0.1028, 0.0435], ["C", "2i", 0.2218, 0.6395, 0.1713], ["C", "2i", 0.2684, 0.7626, 0.0745], ["C", "2i", 0.3142, 0.2548, 0.8385], ["C", "2i", 0.4701, 0.3579, 0.614], ["H", "2i", 0.0115, 0.3721, 0.0931], ["H", "2i", 0.0355, 0.7339, 0.6559], ["H", "2i", 0.0471, 0.5966, 0.38], ["H", "2i", 0.142, 0.0824, 0.5465], ["H", "2i", 0.241, 0.7566, 0.7194], ["H", "2i", 0.297, 0.4972, 0.1435], ["H", "2i", 0.3321, 0.4115, 0.5798], ["H", "2i", 0.3787, 0.7193, 0.9687], ["H", "2i", 0.398, 0.9782, 0.8567], ["H", "2i", 0.3943, 0.6985, 0.4792], ["H", "2i", 0.4972, 0.4655, 0.6665], ["H", "2i", 0.4846, 0.9153, 0.3303], ["O", "2i", 0.2131, 0.4064, 0.8952], ["N", "2i", 0.0423, 0.2454, 0.1248], ["N", "2i", 0.3039, 0.1007, 0.912], ["N", "2i", 0.4439, 0.2165, 0.706], ["Cl", "2i", 0.3932, 0.2123, 0.308]], "relaxed_in": "r²SCAN+rVV10", "starting_structure": "a measured one from the Crystallography Open Database"}, "values": {"filled_shells": {"C 2p": {"electrons_per_atom": 2.7, "centre_eV": -4.75, "lower_mark_eV": -9.0, "upper_mark_eV": -1.1}, "H 1s": {"electrons_per_atom": 0.6, "centre_eV": -5.55, "lower_mark_eV": -9.6, "upper_mark_eV": -2.4}, "O 2p": {"electrons_per_atom": 4.7, "centre_eV": -2.79, "lower_mark_eV": -6.5, "upper_mark_eV": -0.7}, "N 2p": {"electrons_per_atom": 3.6, "centre_eV": -5.29, "lower_mark_eV": -9.6, "upper_mark_eV": -0.5}, "Cl 3p": {"electrons_per_atom": 5.7, "centre_eV": -0.33, "lower_mark_eV": -0.8, "upper_mark_eV": -0.1}}, "shares_within_0.3_eV_of_the_valence_band_top_percent": {"Cl 3p": 66, "N 2p": 15, "C 2p": 11, "O 2p": 4, "H 1s": 3, "the rest": 1}, "shares_within_0.3_eV_of_the_conduction_band_bottom_percent": {"C 2p": 70, "N 2p": 21, "H 1s": 4, "O 2p": 2, "the rest": 4}, "shares_of_the_highest_filled_state_percent": {"Cl 3p": 53, "N 2p": 23, "C 2p": 13, "O 2p": 6, "H 1s": 4, "the rest": 2}, "shares_of_the_lowest_empty_state_percent": {"C 2p": 71, "N 2p": 20, "H 1s": 4, "O 2p": 1, "the rest": 4}}, "ground_state": {"method": "r²SCAN+rVV10", "program": "our DFT code", "energy_above_hull_meV_per_atom": 151, "magnetic_order": "none"}, "run_times": {"this_property": ["Our DFT code, r²SCAN+rVV10 single point with density of states (54 atoms, 48 k-points, 432-point k-mesh for the density of states): 1.7 min on 16 vCPUs (AMD EPYC)."]}}